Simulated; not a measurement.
{"formula": "ZrSi", "space_group": "Pnma", "property": "Seebeck coefficient against doping and temperature", "of": {"carriers": "holes"}, "method": {"name": "Boltzmann equation at a constant relaxation time, on r²SCAN's bands with spin–orbit coupling", "program": "The DFT code and BoltzTraP2 26.3.1", "known_error": "In our tests on six undoped semimetals at 300 K, it had the wrong sign in four, and missed the measured coefficients by 9 to 177 μV/K. In later tests with the DFT code on ScAs and WSi₂, whose bands overlap by over 1 eV, it had the right signs, and missed their small coefficients by up to 7 μV/K. Our only test on a doped crystal whose bands overlap by over 0.1 eV in r²SCAN was Cu₃SbSe₄, which is really a semiconductor, and there it missed measured coefficients by up to 340 μV/K."}, "notes": ["BoltzTraP2 interpolated the bands from 832 k-points that symmetry leaves distinct, and misses further points near the edges by about 14 meV.", "Each mass is that of one parabolic band with as many holes and the same conductivity or Seebeck coefficient. Those are of the holes alone, and count the undoped crystal's own among them.", "The values without an axis are for grains of all orientations side by side.", "While one sign of carrier conducts, the coefficient depends on how the relaxation time changes with energy, and not on its length. The second set of values has scattering in proportion to the density of states, which in doped crystals missed measurements by more, nearly always falling short, and sometimes had the wrong sign. Among undoped semimetals it had the measured sign in CoSi, NbP, NbAs, TaAs and ScAs, but on r²SCAN's bands not in Fe₂VAl.", "Doping only moves the Fermi level in the static crystal's bands, which is crude at 10²¹ per cm³. Phonon drag and polarons are left out, and whether the crystal can be so doped or so heated isn't calculated."], "caution": "Some of these results are doubtful; see the notes after them.", "values": {"seebeck_coefficient_microvolt_per_K": null}, "structure": {"cell": {"a": 7.006, "b": 3.794, "c": 5.317}, "sites": [["Zr", "4c", 0.1755, 0.25, 0.125], ["Si", "4c", 0.0428, 0.25, 0.637]], "relaxed_in": "r²SCAN", "starting_structure": "a calculated one from the Materials Project"}, "ground_state": {"method": "r²SCAN", "program": "dft", "energy_above_hull_meV_per_atom": 0, "magnetic_order": "none"}, "notes_on_the_results": {"notes": ["The interpolation misses further points near the edges by about 14 meV, which is more than our check allows. So the figures are only a guide, and aren't counted as this crystal's values.", "The undoped crystal's own electrons and holes change the coefficient by 10 μV/K or more up to 10²¹ per cm³ at 300 K, up to 10²¹ at 600 K and up to 10²¹ at 900 K, and the second set's often at heavier doping and lower temperature too. Those values, of which some even have their sign reversed, hang on the overlap, and on giving electrons and holes the same relaxation time.", "The bands have an overlap of 0.63 eV, against an overlap of 0.66 eV without spin–orbit coupling. A narrow gap or an overlap can change much with the method, and these results with it.", "Within 0.3 eV of their top, the valence bands have maxima at a point near k = (0, 0.15, 0.5) (2 valleys), at a point near k = (0, 0.15, 0.5) (2 valleys, 0.06 eV lower) and at a point near k = (0.18, 0, 0) (2 valleys, 0.27 eV lower). Here k is in the reciprocal axes of the conventional cell. Valleys with a barrier of under 15 meV between them count as one.", "If the real crystal has a gap, even HSE06 may leave it too narrow or closed, since the structure was relaxed without one, which can move the bonds that set it.", "The undoped values hang on the overlap, and the coefficient above all on the assumption that electrons and holes have the same relaxation time.", "No doping that was calculated gives the coefficient the carriers' own sign, so they have no power factor."]}, "run_times": {"this_property": ["r²SCAN+SOC single point with band energies, 4 runs (8 atoms, 360 k-points): from 21 s (bands at 60 k-points) to 37 s (bands at 266 k-points) on 16 vCPUs (AMD EPYC), summing to 1.9 min.", "BoltzTraP2, band interpolation and Boltzmann transport (8 atoms, 11 bands, 832 irreducible k-points): 31 s on 4 vCPUs (AMD EPYC).", "BoltzTraP2, band interpolation and search for valleys (8 atoms, 11 bands, 832 irreducible k-points): 26 s on 4 vCPUs (AMD EPYC).", "Together these used 34 vCPU-minutes."]}}